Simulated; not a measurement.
{"formula": "Ca2MgTeO6", "space_group": "P2_1/c", "property": "relaxed structure and formation energy", "method": {"name": "r²SCAN", "program": "dft", "known_error": "On oxides and halides in our tests, it missed measured formation enthalpies by 0.07 eV per atom and volumes by 1% on average. Its competing phases and elements may have used any of our builds. Put on one zero, their energies agreed within 0.13 meV per atom in nine of ten, but about one magnetic run in fifty ended in another state."}, "notes": ["A learned potential took the relaxation's first steps, and DFT finished it. No distortion of lower symmetry was looked for, except any that an order of spins or orbitals brings, so the crystal may be unstable against one.", "The values with spin–orbit coupling rest on a further run, with no atom moved. All the others leave it out.", "The hull is built from a list of measured and predicted phases of these elements, in the same method. Most of those were relaxed by a learned potential and then loosely by DFT, which in a few left the potential's cell as it was.", "A label such as O1 counts that element's sites, in the structure's order.", "The formation energy is relative to fcc Ca, hcp Mg, trigonal Te and O₂ molecules.", "Our list of phases has no other structure of this formula, so none was compared.", "The gap in r²SCAN is typically 20 to 30% too narrow, by our tests."], "values": {"formation_energy_eV_per_atom": -2.55, "energy_above_hull_meV_per_atom": 0, "cohesive_energy_eV_per_atom": 5.07, "band_gap_eV": 4.11, "gap_is_direct": false, "least_direct_gap_eV": 4.26, "density_g_per_cm3": 4.67, "volume_Å3_per_atom": 11.67, "magnetic_order": "none", "formation_energy_with_spin_orbit_eV_per_atom": -2.543, "band_gap_with_spin_orbit_eV": 4.12, "least_direct_gap_with_spin_orbit_eV": 4.27, "dimensions_of_bonding": 3, "is_polar": false, "nearest_neighbours_Å": {"Te–O": 1.92, "Mg–O": 2.07, "Ca–O": 2.34}, "neighbours": {"Ca": "8 O at 2.34 to 2.74 Å [2 more O at 3.16 to 3.25 Å]", "Mg": "6 O (2 at 2.07, 2 at 2.08 and 2 at 2.09 Å) [MgO₆ octahedron]", "Te": "6 O (4 at 1.92 and 2 at 1.93 Å) [TeO₆ octahedron]", "O1": "1 Te at 1.92 Å, 1 Mg at 2.08 Å and 3 Ca (1 at 2.36, 1 at 2.60 and 1 at 2.70 Å)", "O2": "1 Te at 1.93 Å, 1 Mg at 2.09 Å and 3 Ca (1 at 2.36, 1 at 2.59 and 1 at 2.74 Å)", "O3": "1 Te at 1.92 Å, 1 Mg at 2.07 Å and 2 Ca at 2.34 and 2.41 Å"}, "shortest_distances_of_other_pairs_Å": {"Ca–Mg": 3.16, "Ca–Ca": 3.8}, "lowest_mixture_of_other_formulas": [{"formula": "Ca3TeO6", "space_group": "R-3", "share_of_atoms": 0.667, "formation_energy_eV_per_atom": -2.62, "structure_is_by_analogy": true}, {"formula": "Mg3TeO6", "space_group": "R-3", "share_of_atoms": 0.333, "formation_energy_eV_per_atom": -2.336, "structure_is_from": "the Materials Project"}], "energy_above_that_mixture_meV_per_atom": -24}, "structure": {"cell": {"a": 5.431, "b": 5.558, "c": 9.436, "beta": 124.98}, "sites": [["Ca", "4e", 0.2371, 0.0487, 0.7487], ["Mg", "2a", 0, 0, 0], ["Te", "2d", 0.5, 0, 0.5], ["O", "4e", 0.171, 0.1962, 0.4562], ["O", "4e", 0.259, 0.7169, 0.4514], ["O", "4e", 0.3485, 0.0285, 0.26]], "relaxed_in": "r²SCAN", "before_relaxation": {"source": "a calculated one from the Alexandria database", "space_group": "P2_1/c", "cell": {"a": 5.492, "b": 5.629, "c": 9.546, "beta": 124.94}, "sites": [["Ca", "4e", 0.2359, 0.0494, 0.7483], ["Mg", "2a", 0, 0, 0], ["Te", "2d", 0.5, 0, 0.5], ["O", "4e", 0.169, 0.1959, 0.455], ["O", "4e", 0.2571, 0.7166, 0.449], ["O", "4e", 0.3517, 0.0315, 0.26]]}}, "notes_on_the_results": {"notes": ["Through its 8 O, Ca shares faces with 1 Mg and 1 Te, edges with 4 Ca, 2 Mg and 2 Te, and corners with 6 Ca, 1 Mg and 1 Te. Through its 6 O, Mg shares faces with 2 Ca, edges with 4 Ca, and corners with 2 Ca and 6 Te. Through its 6 O, Te shares faces with 2 Ca, edges with 4 Ca, and corners with 2 Ca and 6 Mg.", "The relaxed crystal is itself among the listed phases, one from Alexandria.", "No moments survive from a start with parallel spins.", "The band gap is indirect, from the zone-boundary point k = (0.5, 0, 0) to Γ. The least direct gap lies at Γ. Here k is in the reciprocal axes of the conventional cell."]}, "run_times": {"relaxation_and_ground_state": ["The learned potential PET-MAD, first guess at the structure, which DFT may not use (20 atoms): 17 s on 4 vCPUs (AMD EPYC).", "r²SCAN single point, 2 runs (20 atoms): 9 s (24 k-points) and 19 s (36 k-points, spin-polarised) on 4 vCPUs (AMD EPYC).", "r²SCAN single point (20 atoms, 168 k-points): 13 s on 16 vCPUs (AMD EPYC).", "r²SCAN relaxation (20 atoms, 36 k-points, 5 steps): 8 s on 16 vCPUs (AMD EPYC).", "r²SCAN single point with band energies, 2 runs (20 atoms, 36 k-points): 9 s (bands at 40 k-points) and 10 s (bands at 97 k-points) on 16 vCPUs (AMD EPYC).", "r²SCAN+SOC single point with band energies (20 atoms, 24 k-points, bands at 13 k-points): 18 s on 16 vCPUs (AMD EPYC).", "Together these used 18 vCPU-minutes."]}}